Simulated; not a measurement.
{"formula": "CaGeO3", "space_group": "Pnma", "property": "relaxed structure and formation energy", "method": {"name": "r²SCAN", "program": "dft", "known_error": "On oxides and halides in our tests, it missed measured formation enthalpies by 0.07 eV per atom and volumes by 1% on average. Its competing phases and elements may have used one too. Put on one zero, their energies agreed within 0.13 meV per atom in nine of ten, but about one magnetic run in fifty ended in another state."}, "notes": ["A learned potential took the relaxation's first steps, and DFT finished it. No distortion of lower symmetry was looked for, except any that an order of spins or orbitals brings, so the crystal may be unstable against one.", "The hull is built from a list of measured and predicted phases of these elements, in the same method. Most of those were relaxed by a learned potential and then loosely by DFT, which in a few left the potential's cell as it was.", "A label such as O1 counts that element's sites, in the structure's order.", "The formation energy is relative to fcc Ca, diamond Ge and O₂ molecules.", "A real form can lie above another if it is made at high pressure or temperature. DFT can also misrank two forms, as r²SCAN puts rutile above anatase, and hcp Co above bcc.", "The gap in r²SCAN is typically 20 to 30% too narrow, by our tests."], "structure": {"cell": {"a": 5.285, "b": 7.449, "c": 5.261}, "sites": [["Ca", "4c", 0.035, 0.25, 0.493], ["Ge", "4a", 0, 0, 0], ["O", "4c", 0.4882, 0.25, 0.5676], ["O", "8d", 0.2145, 0.5351, 0.7136]], "relaxed_in": "r²SCAN", "before_relaxation": {"source": "a calculated one from the Materials Project", "space_group": "Pnma", "cell": {"a": 5.374, "b": 7.553, "c": 5.332}, "sites": [["Ca", "4c", 0.0399, 0.25, 0.4917], ["Ge", "4a", 0, 0, 0], ["O", "4c", 0.484, 0.25, 0.5737], ["O", "8d", 0.2121, 0.5384, 0.7104]]}}, "values": {"formation_energy_eV_per_atom": -2.471, "energy_above_hull_meV_per_atom": 65, "cohesive_energy_eV_per_atom": 5.37, "band_gap_eV": 2.88, "gap_is_direct": false, "least_direct_gap_eV": 2.96, "density_g_per_cm3": 5.15, "volume_Å3_per_atom": 10.36, "magnetic_order": "none", "dimensions_of_bonding": 3, "is_polar": false, "nearest_neighbours_Å": {"Ge–O": 1.9, "Ca–O": 2.32}, "neighbours": {"Ca": "10 O (8 at 2.32 to 2.60 and 2 at 2.92 to 2.96 Å) [2 more O at 3.12 Å]", "Ge": "6 O at 1.90 Å [GeO₆ octahedron]", "O1": "2 Ge at 1.90 Å (158° apart) and 4 Ca (2 at 2.32 to 2.43 and 2 at 2.92 to 2.96 Å)", "O2": "2 Ge at 1.90 Å (157° apart) and 3 Ca (1 at 2.34, 1 at 2.54 and 1 at 2.60 Å)"}, "shortest_distances_of_other_pairs_Å": {"Ca–Ge": 3.08, "Ca–Ca": 3.68, "Ge–Ge": 3.72}, "lowest_mixture_of_other_formulas": [{"formula": "CaGe2O5", "space_group": "Pbam", "share_of_atoms": 0.533, "formation_energy_eV_per_atom": -2.285, "structure_is_from": "the Materials Project"}, {"formula": "Ca2GeO4", "space_group": "Pnma", "share_of_atoms": 0.467, "formation_energy_eV_per_atom": -2.803, "structure_is_from": "the Materials Project"}], "energy_above_that_mixture_meV_per_atom": 56}, "measured": ["The measured bulk modulus is 194.6 GPa, at room temperature, by ultrasonic interferometry, on a polycrystal (Liu and Li, Physical Review B, 2007).", "The measured isotropic shear modulus is 109.5 GPa, at room temperature, by ultrasonic interferometry, on a polycrystal (Liu and Li, Physical Review B, 2007).", "Measured: density 5.17 g/cm³ (perovskite).", "Measured on CaGeO3 (P-1): formation enthalpy -1280 kJ/mol (298 K, thermochemical tables).", "Measured on CaGeO3 (triclinic, P-1): formation enthalpy -1285.3 kJ/mol (298 K).", "Measured on CaGeO3 (triclinic, P-1): formation enthalpy -1285.3 kJ/mol, or -2.6642 eV/atom (298 K).", "Measured: volume 10.32 Å³/atom (diffraction)."], "notes_on_the_results": {"notes": ["Through its 10 O, Ca shares faces with 2 Ca and 4 Ge, edges with 4 Ca and 4 Ge, and corners with 8 Ca. Through its 6 O, Ge shares faces with 4 Ca, edges with 4 Ca, and corners with 6 Ge (Ge–O–Ge 157 to 158°).", "The crystal lies 65 meV per atom above another structure of this formula, one from the Materials Project in space group I4_1/a. That structure has a formation energy of −2.536 eV per atom and 12.1 Å³ per atom, and is listed with 80 atoms in its primitive cell. On its own mesh of k-points, that structure's gap is 3.4 eV in r²SCAN. The Materials Project or the COD lists a sample in that space group.", "The CaGe₂O₅ in the mixture lies 2 meV per atom below a measured form, which is in space group P-1 (COD 8103645).", "The relaxed crystal is itself among the listed phases, one from the Materials Project, and the Materials Project or the COD lists a sample in its space group.", "No moments survive from a start with parallel spins.", "The band gap is indirect, from the zone-boundary point k = (0.5, 0, 0.5) to Γ. The least direct gap lies at Γ. Here k is in the reciprocal axes of the conventional cell."]}, "run_times": {"relaxation_and_ground_state": ["r²SCAN single point, 2 runs (20 atoms): 18 s (54 k-points, spin-polarised) and 21 s (200 k-points) on 4 vCPUs (AMD EPYC).", "r²SCAN relaxation (20 atoms, 54 k-points, 5 steps): 5 s on 16 vCPUs (AMD EPYC).", "r²SCAN single point with band energies (20 atoms, 54 k-points, bands at 81 k-points): 10 s on 16 vCPUs (AMD EPYC).", "r²SCAN single point with band energies (20 atoms, 54 k-points, bands at 16 k-points): 12 s on 4 vCPUs (AMD EPYC).", "Together these used 7.4 vCPU-minutes."]}}